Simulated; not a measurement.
{"formula": "Eu2BiNbO6", "space_group": "C2/m", "property": "relaxed structure and formation energy", "method": {"name": "r²SCAN", "program": "dft", "known_error": "On oxides and halides in our tests, it missed measured formation enthalpies by 0.07 eV per atom and volumes by 1% on average. Its competing phases and elements may have used any of our builds. Put on one zero, their energies agreed within 0.13 meV per atom in nine of ten, but about one magnetic run in fifty ended in another state."}, "notes": ["A learned potential took the relaxation's first steps, and DFT finished it. No distortion of lower symmetry was looked for, except any that an order of spins or orbitals brings, so the crystal may be unstable against one.", "The values with spin–orbit coupling rest on a further run, with no atom moved and the spins started along c. All the others leave it out. In our tests on four compounds of Pb, formation energies lay 0.12 eV per atom below measured enthalpies on average without the coupling, and 0.03 below with it.", "The hull is built from a list of measured and predicted phases of these elements, in the same method. Most of those were relaxed by a learned potential and then loosely by DFT, which in a few left the potential's cell as it was.", "In our tests the cohesive energies of 22 transition metals missed by 0.4 eV per atom on average, and a compound carries its elements' errors in proportion.", "Without spin–orbit coupling, which lowers free atoms of Tl, Pb, Bi and Po, the cohesive energy is too high.", "A label such as O1 counts that element's sites, in the structure's order.", "r²SCAN can make the volume of a compound of divalent Eu 5% too small.", "r²SCAN can choose the wrong magnetic order, or give one to a crystal that really has none."], "caution": "Some of these results are doubtful; see the notes after them.", "structure": {"cell": {"a": 10.042, "b": 5.861, "c": 5.96, "beta": 123.69}, "sites": [["Eu", "4i", 0.2463, 0, 0.7231], ["Bi", "2a", 0, 0, 0], ["Nb", "2d", 0, 0.5, 0.5], ["O", "4i", 0.2771, 0, 0.162], ["O", "8j", 0.0685, 0.2619, 0.3432]], "relaxed_in": "r²SCAN", "before_relaxation": {"source": "a calculated one from the Open Quantum Materials Database", "space_group": "C2/m", "cell": {"a": 9.955, "b": 5.831, "c": 5.879, "beta": 123.98}, "sites": [["Eu", "4i", 0.2469, 0, 0.719], ["Bi", "2a", 0, 0, 0], ["Nb", "2d", 0, 0.5, 0.5], ["O", "4i", 0.2753, 0, 0.1516], ["O", "8j", 0.0727, 0.2619, 0.3451]]}}, "values": {"formation_energy_eV_per_atom": -2.659, "energy_above_hull_meV_per_atom": 146, "cohesive_energy_eV_per_atom": 5.67, "band_gap_eV": 0.06, "gap_is_direct": false, "least_direct_gap_eV": 0.11, "density_g_per_cm3": 7.99, "volume_Å3_per_atom": 14.59, "magnetic_order": "ferromagnetic", "kind_of_order_is_decided_in_this_method": false, "net_moment_μB_per_formula_unit": 14.0, "formation_energy_with_spin_orbit_eV_per_atom": -2.613, "band_gap_with_spin_orbit_eV": 0.0, "dimensions_of_bonding": 3, "is_polar": false, "nearest_neighbours_Å": {"Nb–O": 2.0, "Bi–O": 2.33, "Eu–O": 2.46}, "neighbours": {"Eu": "7 O (5 at 2.46 to 2.53 and 2 at 3.05 Å) [2 more O at 3.33 Å]", "Bi": "6 O (4 at 2.33 and 2 at 2.39 Å) [BiO₆ octahedron, angles 82 to 98°]", "Nb": "6 O (4 at 2.00 and 2 at 2.02 Å) [NbO₆ octahedron]", "O1": "1 Nb at 2.02 Å, 1 Bi at 2.39 Å and 3 Eu (1 at 2.46 and 2 at 3.05 Å)", "O2": "1 Nb at 2.00 Å, 1 Bi at 2.33 Å and 2 Eu at 2.49 and 2.53 Å"}, "shortest_distances_of_other_pairs_Å": {"Eu–Nb": 3.47, "Eu–Bi": 3.59, "Eu–Eu": 3.99}, "lowest_mixture_of_other_formulas": [{"formula": "Eu3NbO7", "space_group": "Cmcm", "share_of_atoms": 0.44, "formation_energy_eV_per_atom": -3.18, "structure_is_from": "the Materials Project"}, {"formula": "EuNbO4", "space_group": "C2/c", "share_of_atoms": 0.36, "formation_energy_eV_per_atom": -3.158, "structure_is_from": "the Materials Project"}, {"formula": "Eu3Bi5O12", "space_group": "I-43m", "share_of_atoms": 0.133, "formation_energy_eV_per_atom": -2.016, "structure_is_by_analogy": true}, {"formula": "Bi", "share_of_atoms": 0.067}], "energy_above_that_mixture_meV_per_atom": 146}, "notes_on_the_results": {"notes": ["Through its 7 O, Eu shares edges with 4 Eu, 3 Bi and 3 Nb, and corners with 2 Eu, 1 Bi and 1 Nb. Through its 6 O, Bi shares edges with 6 Eu, and corners with 2 Eu and 6 Nb. Through its 6 O, Nb shares edges with 6 Eu, and corners with 2 Eu and 6 Bi.", "The formation energy is relative to distorted bcc Eu (antiferromagnetic in r²SCAN), rhombohedral Bi, bcc Nb and O₂ molecules.", "Another structure of this formula, one built by analogy with a form of Ba₂BiNbO₆, in space group R-3, lies 2 meV per atom below the crystal, which counts as a tie, and has nearly the same volume.", "Going by its formulas, the lowest mixture of competing phases holds more trivalent Eu than the crystal does. r²SCAN binds that ion too weakly, and so puts the crystal too low against that mixture.", "The magnetic order is undecided, since the lowest states are too close to rank with confidence.", "The band gap runs from the top of the valence bands at the zone-boundary point k = (0.5, 0.5, 0) in the majority spin to the bottom of the conduction bands at the zone-boundary point k = (1, 0, −0.5) in the other. The least direct gap within one spin lies at the zone-boundary point k = (0, 0, 0.5). r²SCAN puts europium's filled 4f states too high, so the real gap may be much wider than r²SCAN's. Here k is in the reciprocal axes of the conventional cell.", "With spin–orbit coupling it has no gap, as the valence and conduction bands, of both spins together, overlap by at least 0.05 eV."]}, "run_times": {"relaxation_and_ground_state": ["The learned potential PET-OMat, first guess at the structure, which DFT may not use (10 atoms): 7 s on 4 vCPUs (AMD EPYC).", "r²SCAN single point, 4 runs (10 atoms, spin-polarised): from 19 s (4×4×4 k-mesh) to 42 s (196 k-points, light settings) on 4 vCPUs (Intel Xeon), summing to 2.1 min.", "r²SCAN single point, 15 runs (spin-polarised): from 10 s (10 atoms, 6×6×6 k-mesh, light settings) to 54 s (10 atoms, 600 k-points) on 16 vCPUs (Intel Xeon), summing to 6.8 min.", "r²SCAN relaxation (10 atoms, 294 k-points, spin-polarised, 6 steps): 32 s on 16 vCPUs (Intel Xeon).", "r²SCAN single point with band energies, 4 runs (10 atoms, spin-polarised): from 18 s (192 k-points, bands at 11 k-points) to 72 s (600 k-points, bands at 430 k-points) on 16 vCPUs, summing to 2.4 min.", "r²SCAN+SOC single point with band energies (10 atoms, 192 k-points, bands at 11 k-points): 21 s on 16 vCPUs (Intel Xeon).", "Together these used 2.8 vCPU-hours."]}}